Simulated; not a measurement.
{"formula": "TlNiRuCl6", "space_group": "P312", "property": "refractive index and optical absorption", "method": {"name": "r²SCAN+U+rVV10 by independent particles, moved to HSE06's gap, without excitons, local fields, phonons or spin–orbit coupling", "program": "dft", "known_error": "We have no test on magnets, and in our tests on 54 other crystals with direct gaps over 1.2 eV, it missed the refractive index measured below the gap by 3% on average."}, "notes": ["Spin–orbit coupling, which is left out, may change the gap and this spectrum.", "HSE06 can hold up moments and open a false gap in a compound that is really a metal, as many with one d electron or a mixed valence are.", "The onsets share the error of HSE06's gap. In our tests on 44 magnetic insulators of 3d metals, HSE06 missed the measured gap, mostly an edge of absorption, by 0.7 eV on average, and was usually too wide.", "The remaining notes are on the crystal's structure and ground state.", "The magnetic orders were compared without spin–orbit coupling, which is strong on Ru, and can change which is lowest.", "r²SCAN+U+rVV10 can choose the wrong magnetic order, or give one to a crystal that really has none."], "caution": "Some of these results are doubtful; see the notes after them.", "values": {"refractive_index_at_long_wavelengths": 2.02, "electronic_permittivity": 4.07, "refractive_index_at_589_nm": 2.3, "refractive_index_at_589_nm_by_polarisation": {"across c": 2.27, "along c": 2.37}, "birefringence_at_long_wavelengths": 0.054, "birefringence_at_589_nm": 0.17, "abbe_number": null, "onset_of_direct_absorption_at_1_per_μm_eV": 2.06, "onset_above_band_gap_eV": 0.12, "onset_of_direct_absorption_at_10_per_μm_eV": 3.53, "direct_absorption_at_589_nm_per_μm": 5.4, "efficiency_of_an_ideal_solar_cell_0.5_μm_thick_by_direct_absorption_percent": 17.0}, "structure": {"cell": {"a": 6.16, "c": 7.06}, "sites": [["Tl", "1a", 0, 0, 0], ["Ni", "1d", "1/3", "2/3", 0.5], ["Ru", "1f", "2/3", "1/3", 0.5], ["Cl", "6l", 0.3678, 0.0049, 0.6916]], "relaxed_in": "r²SCAN+U+rVV10 (U = 2.4 eV on Ni)", "starting_structure": "a calculated one from the Alexandria database"}, "ground_state": {"method": "r²SCAN+U+rVV10", "program": "dft", "energy_above_hull_meV_per_atom": 56, "magnetic_order": "antiferromagnetic"}, "notes_on_the_results": {"notes": ["Every transition is moved up by 1.39 eV, which makes the least direct gap 1.94 eV, as in HSE06. That is also its band gap.", "The transition across r²SCAN+U+rVV10's least direct gap is forbidden or nearly so: its Kane energy 2|p|²/m is under 0.01 eV. No transition at that point up to 3.0 eV higher has a mean Kane energy of 1 eV.", "Some polarisation reaches 1 per μm at 1.95 eV, and at 2.11 eV all of them do, a spread of 0.16 eV. By axis, it is first reached at 2.08 eV across c and 1.95 eV along c. In between, the strongest absorption falls back to 1.5 per μm, at 2.04 eV.", "Up to 9 eV, the mean ε₂, smoothed by 0.1 eV, has peaks of 0.78 at 2.5 eV, 1.5 at 4.0 eV, 4.2 at 6.4 eV and 3.9 at 8.2 eV.", "Light of 589 nm lies above the direct gap, so the index there is the real part of a complex one, which we haven't tested and which can change fast with the wavelength. The mean index doesn't rise from 656 nm to 486, where it is 2.15 and 1.94, so it has no Abbe number.", "Sunlight (AM1.5G) offers 16.0 mA/cm² above the band gap of 1.94 eV, of which a film 500 nm thick on a mirror, with no reflection at its front, absorbs 11.3. With only the radiative loss of a perfect absorber with that gap, a film's efficiency would be 17.0%. That is as uncertain as the absorption near the edge.", "The shift exceeds the gap that it corrects, so the strength of the absorption near the edge is uncertain. Where that absorption is strong, the index is uncertain too, even at long wavelengths. In a magnet one shift for all transitions is crude, and those within an ion's own shell, which colour many such crystals, are missing. Its magnetic order, with its orbitals, has less symmetry than the given structure, and so adds to any difference between polarisations. Domains, or warmth, would average that part out. With Tl, spin–orbit coupling could lower the edge by anything from almost nothing to about 1.2 eV, and no value from this spectrum is corrected for that. If p, d or f levels of Tl form a band edge, spin–orbit coupling mixes them, which can brighten a weak or forbidden transition, though not one that parity forbids, and can shrink the spread between polarisations.", "The order of its spins splits polarisations that the given structure makes alike, so the spread of the onsets is unsure, and the birefringence may owe something to that order.", "The remaining notes are on the crystal's structure and ground state.", "In its magnetic order, a distortion strains the crystal by up to 0.6% and shifts atoms by up to 0.03 Å, which is averaged out in the structure that is given.", "The crystal has moments on Ru, which has no U, and in our tests on such compounds the gap in r²SCAN+U+rVV10 was typically a third of HSE06's."]}, "run_times": {"this_property": ["HSE06 single point with band energies (18 atoms, 18 k-points, bands at 7 k-points, spin-polarised): 4.0 min on 16 vCPUs (Intel Xeon).", "r²SCAN+U+rVV10 single point with independent-particle optics (18 atoms, 96 k-points, 193 bands, k·p interpolation between the k-points, spin-polarised): 4.5 min on 16 vCPUs (Intel Xeon).", "r²SCAN+U+rVV10 single point with independent-particle optics (18 atoms, 96 k-points, 1 k-point for the optics, 48 empty bands, spin-polarised): 3.6 min on 16 vCPUs (Intel Xeon).", "Together these used 3.2 vCPU-hours."]}}